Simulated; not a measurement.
{"formula": "ReP4", "space_group": "Pbca", "property": "band gap", "method": {"name": "HSE06, without phonons or spin–orbit coupling, but for the values that name the coupling", "program": "dft", "known_error": "In our tests on 150 semiconductors to which it gave 1 to 4 eV, HSE06 missed the measured gap by 0.3 eV on average, and was up to about 1 eV too narrow in ionic ones."}, "notes": ["The change that spin–orbit coupling makes to the gap is from HSE06 made self-consistent with it.", "Coordinates of k are in the reciprocal axes of the conventional cell."], "structure": {"cell": {"a": 6.252, "b": 9.267, "c": 10.877}, "sites": [["Re", "8c", 0.1219, 0.1095, 0.0757], ["P", "8c", 0.0007, 0.2086, 0.4303], ["P", "8c", 0.0618, 0.2169, 0.7355], ["P", "8c", 0.1885, 0.5524, 0.7381], ["P", "8c", 0.2435, 0.5435, 0.4185]], "relaxed_in": "r²SCAN", "starting_structure": "a calculated one from the Materials Project"}, "values": {"band_gap_eV": 1.43, "gap_type": "indirect", "valence_top_at": "Γ", "conduction_bottom_at": "zone-boundary point k = (0, 0, 0.5)", "least_direct_gap_eV": 1.49, "least_direct_gap_at": "Γ", "band_gap_with_spin_orbit_eV": 1.39, "least_direct_gap_with_spin_orbit_eV": 1.43}, "ground_state": {"method": "r²SCAN", "program": "dft", "energy_above_hull_meV_per_atom": 0, "band_gap_eV": 0.92, "band_gap_with_spin_orbit_eV": 0.9, "magnetic_order": "none"}, "notes_on_the_results": {"notes": ["At their nearest, the two edges' k-points lie 0.29 Å⁻¹ apart."]}, "run_times": {"this_property": ["HSE06 single point with band energies (40 atoms, 45 k-points, bands at 10 k-points): 58 s on 32 vCPUs (AMD EPYC).", "HSE06 single point with band energies (40 atoms, 8 k-points, bands at 3 k-points): 23 s on 16 vCPUs (AMD EPYC).", "HSE06+SOC single point with band energies (40 atoms, 8 k-points, bands at 3 k-points): 2.5 min on 32 vCPUs (AMD EPYC).", "Together these used 2.0 vCPU-hours."]}}